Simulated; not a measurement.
{"material": "amorphous Si₇₆B₁₈Ti₆ oxide", "family": "silicate glasses and oxynitrides", "design": {"base": "Si", "second": "B", "second_percent": 18, "third": "Ti", "third_percent": 6, "fourth": null, "fourth_percent": 0, "nitrogen": 0}, "nominal_atomic_percent": {"B": 6.19, "O": 65.64, "Si": 26.12, "Ti": 2.06}, "method": "One cell of this glass, which learned potentials quenched from the melt and DFT then relaxed. One cell's values scatter about the glass's. Springs kept the hot anions from pairing. So fast a quench leaves more disorder than a real glass has, and the composition may really crystallise or unmix. VASP then calculated the cells in r²SCAN+rVV10 at one k-point, without spin. A cell counts as relaxed if no force is over 0.15 eV/Å. A learned potential proposes how the ions follow a strain or a field, and directions in which it slides are pinned. That can leave one cell's modulus a fifth too high. The moduli are Voigt's averages, an upper bound. Neighbours are counted within 1.32 times the cation's usual distance to its three nearest anions, and their means are over the cations. The mean bond length averages each kind of bond's median. The formation energy is from the elements' crystals and molecules, whose runs had their own cutoff and k-meshes, with no correction. The electrons' responses are plain r²SCAN's. The spectrum is of independent electrons on a finer mesh, with the empty bands raised by HSE06's shift. Tauc's line is fitted where α is 30,000 to 100,000 per cm, and no gap is given where it ends well below the cells' lowest transitions. The index is at 633 nm, from ε∞ in a finite field, with that spectrum's dispersion.", "check_against_measurements": {"summary": "Against measurements on dense films and bulk glasses of oxides and oxynitrides, this method's mean error, and its root-mean-square error in a change, were: density 1% low and 5% (45 cases); Young's modulus 18% low and 21% (29 cases); index 1% high and 3% (34 cases); dielectric constant κ 3% low and 37% (76 cases); Tauc gap 13% low and 23% (31 cases, and 1 with no value). Over amorphous materials of all sorts, they were 1% high and 2% for 50 bond lengths, and 1% high and 13% for 53 coordination numbers. No formation energy or thermal conductivity was compared.", "properties": {"density": {"bar": "met", "least_change_taken_as_resolved": "12%"}, "Young's modulus": {"bar": "missed, with an error in a change of 21% (23% among films), against a bar of 11% and 64% for predicting no change", "least_change_taken_as_resolved": "26%"}, "refractive index": {"bar": "missed, with an error in a change of 4.1% among films, against a bar of 3.5% and 19% for predicting no change", "least_change_taken_as_resolved": "7%"}, "dielectric constant κ": {"bar": "missed, with an error in a change of 37% (45% among films), against a bar of 15% and 90% for predicting no change", "least_change_taken_as_resolved": "57%"}, "Tauc gap": {"bar": "missed, with an error in a change of 23%, against a bar of 9% and 39% for predicting no change", "least_change_taken_as_resolved": "26%"}, "mean bond length": {"bar": "missed, with an error in a change of 2.7% among films, against a bar of 2% and 22% for predicting no change", "least_change_taken_as_resolved": "4%"}, "mean coordination number": {"bar": "missed, with an error in a change of 13% (15% among films), against a bar of 10% and 69% for predicting no change", "least_change_taken_as_resolved": "17%"}}}, "caution": "Some of these results are doubtful; see the notes after them.", "atoms_in_the_cell": {"B": 6, "O": 65, "Si": 26, "Ti": 2}, "density_g_per_cm3": 2.285, "youngs_modulus_gpa": 55.277, "mean_coordination": 3.853, "mean_bond_length_angstrom": 1.602, "formation_energy_ev_per_atom": -2.897, "bulk_modulus_gpa": 31.092, "shear_modulus_gpa": 22.961, "failures": [], "structure_from_the_learned_potential": {"cubic_cell_side_angstrom": 11.213, "positions_angstrom": {"B": [[4.493, 2.989, 10.417], [3.476, 5.984, 7.308], [0.518, 9.198, 8.149], [8.128, 0.413, 5.789], [1.271, 8.415, 5.728], [5.344, 6.859, 5.828]], "O": [[7.241, 11.033, 6.659], [0.876, 3.871, 1.711], [6.553, 10.824, 0.494], [3.821, 3.826, 0.058], [5.878, 3.876, 1.737], [0.208, 1.783, 8.037], [7.087, 5.089, 8.754], [1.849, 1.517, 0.989], [10.81, 10.614, 2.941], [3.956, 2.66, 9.219], [4.056, 8.77, 8.442], [4.426, 7.922, 11.067], [2.222, 10.931, 8.178], [9.111, 10.881, 5.219], [7.965, 6.577, 3.149], [1.804, 2.236, 3.487], [4.119, 11.087, 4.653], [6.331, 0.285, 3.1], [1.646, 3.896, 8.738], [10.244, 8.367, 10.805], [7.535, 9.089, 3.769], [1.251, 8.451, 9.042], [6.559, 6.347, 11.052], [11.044, 6.56, 8.025], [8.651, 10.318, 10.148], [2.235, 9.056, 4.973], [4.104, 1.407, 2.506], [5.657, 7.263, 4.545], [10.776, 10.015, 8.718], [10.794, 10.812, 0.189], [6.381, 9.065, 9.798], [4.411, 6.004, 1.425], [1.546, 4.853, 4.182], [4.717, 11.134, 7.496], [7.54, 1.904, 1.343], [5.722, 2.503, 10.732], [6.897, 4.169, 6.081], [6.354, 6.609, 6.724], [4.125, 10.479, 10.078], [10.087, 6.503, 1.413], [10.005, 8.207, 3.52], [1.553, 0.284, 5.447], [6.054, 7.909, 1.984], [2.484, 6.419, 8.158], [6.702, 0.421, 9.18], [0.901, 7.149, 5.362], [4.038, 6.729, 6.288], [9.1, 6.12, 10.214], [10.506, 1.742, 1.586], [2.229, 10.876, 2.958], [2.755, 2.33, 6.965], [0.593, 6.313, 10.431], [5.514, 2.202, 4.698], [7.982, 1.756, 5.472], [10.342, 5.698, 3.893], [3.886, 4.676, 7.461], [8.678, 10.949, 2.0], [11.17, 4.789, 6.18], [0.656, 9.064, 6.786], [0.136, 2.788, 10.556], [7.811, 4.055, 11.096], [8.825, 5.703, 6.944], [6.093, 2.104, 7.28], [10.232, 4.064, 8.526], [3.385, 4.066, 2.665]], "Si": [[3.69, 10.392, 8.483], [1.849, 3.798, 3.032], [7.264, 5.355, 7.149], [3.075, 3.433, 8.111], [10.335, 6.784, 11.047], [2.49, 1.17, 2.439], [0.239, 3.103, 8.983], [6.621, 2.601, 5.835], [10.178, 9.86, 10.236], [6.756, 3.096, 0.622], [9.579, 6.754, 2.95], [2.541, 10.585, 4.531], [7.64, 5.431, 10.252], [6.79, 7.701, 3.427], [7.076, 10.468, 10.211], [10.284, 5.268, 7.442], [7.186, 0.388, 1.744], [1.13, 6.839, 8.951], [10.296, 0.143, 1.635], [4.765, 8.954, 9.917], [4.372, 4.415, 1.482], [5.433, 7.047, 0.778], [0.534, 2.513, 0.868], [5.01, 0.946, 3.786], [6.188, 0.549, 7.673], [0.381, 5.688, 4.905]], "Ti": [[9.245, 9.847, 3.725], [1.556, 1.008, 7.077]]}}, "structure_relaxed_by_dft": {"cubic_cell_side_angstrom": 11.195, "positions_angstrom": {"B": [[4.483, 2.979, 10.397], [3.471, 5.964, 7.303], [0.532, 9.19, 8.136], [8.121, 0.423, 5.789], [1.266, 8.39, 5.714], [5.33, 6.862, 5.815]], "O": [[7.23, 11.032, 6.664], [0.884, 3.868, 1.698], [6.544, 10.78, 0.509], [3.826, 3.838, 0.05], [5.878, 3.858, 1.737], [0.174, 1.77, 8.013], [7.082, 5.096, 8.737], [1.851, 1.515, 0.963], [10.805, 10.602, 2.96], [3.932, 2.635, 9.204], [4.042, 8.759, 8.411], [4.411, 7.904, 11.042], [2.195, 10.9, 8.128], [9.117, 10.874, 5.234], [7.944, 6.579, 3.147], [1.806, 2.217, 3.467], [4.093, 11.083, 4.644], [6.326, 0.279, 3.111], [1.631, 3.87, 8.711], [10.231, 8.359, 10.79], [7.53, 9.095, 3.774], [1.266, 8.444, 9.031], [6.548, 6.34, 11.033], [11.043, 6.551, 8.026], [8.639, 10.306, 10.14], [2.235, 9.036, 4.962], [4.109, 1.4, 2.483], [5.646, 7.266, 4.531], [10.77, 10.007, 8.71], [10.786, 10.797, 0.201], [6.36, 9.056, 9.771], [4.425, 5.999, 1.448], [1.543, 4.833, 4.176], [4.705, 11.13, 7.488], [7.535, 1.879, 1.334], [5.714, 2.492, 10.712], [6.892, 4.184, 6.067], [6.346, 6.62, 6.71], [4.094, 10.464, 10.057], [10.07, 6.499, 1.423], [10.0, 8.189, 3.536], [1.508, 0.274, 5.396], [6.058, 7.929, 1.968], [2.501, 6.398, 8.179], [6.683, 0.434, 9.181], [0.9, 7.124, 5.351], [4.029, 6.714, 6.284], [9.094, 6.116, 10.204], [10.494, 1.742, 1.602], [2.234, 10.842, 2.92], [2.739, 2.289, 6.939], [0.607, 6.304, 10.435], [5.501, 2.211, 4.686], [7.97, 1.766, 5.463], [10.313, 5.672, 3.896], [3.864, 4.646, 7.434], [8.675, 10.916, 2.014], [11.159, 4.771, 6.181], [0.654, 9.036, 6.774], [0.112, 2.773, 10.533], [7.803, 4.044, 11.073], [8.82, 5.73, 6.933], [6.082, 2.121, 7.271], [10.197, 4.064, 8.517], [3.389, 4.045, 2.664]], "Si": [[3.668, 10.382, 8.457], [1.851, 3.785, 3.024], [7.259, 5.369, 7.133], [3.058, 3.396, 8.084], [10.327, 6.777, 11.04], [2.495, 1.159, 2.411], [0.217, 3.088, 8.958], [6.61, 2.617, 5.823], [10.168, 9.852, 10.224], [6.755, 3.078, 0.619], [9.56, 6.74, 2.958], [2.523, 10.562, 4.502], [7.635, 5.426, 10.238], [6.776, 7.712, 3.421], [7.065, 10.451, 10.198], [10.271, 5.27, 7.436], [7.181, 0.367, 1.755], [1.146, 6.831, 8.955], [10.287, 0.143, 1.648], [4.741, 8.942, 9.891], [4.374, 4.409, 1.484], [5.428, 7.047, 0.779], [0.531, 2.511, 0.86], [5.0, 0.951, 3.78], [6.173, 0.566, 7.671], [0.378, 5.666, 4.898]], "Ti": [[9.249, 9.832, 3.748], [1.51, 0.993, 7.032]]}}, "notes_on_the_results": {"known_limit": "Over the 6 cells of amorphous Si₇₆B₁₈Ti₆ oxide, 2 of the 36 B atoms have only two neighbours. The learned potential's fast quench often leaves such atoms, so boron's coordination here, and the properties that depend on it, needn't be a real glass's."}, "run_times": ["melt and quench on the learned potential PET-MAD-S 1.6 (with VASP's single points, to correct its pressure), 6 runs (99 atoms): 7,109 to 9,586 s each on 4 vCPUs (AMD EPYC).", "r²SCAN+rVV10 relaxation in VASP, 6 runs (99 atoms): 323 to 1,065 s each on 16 vCPUs (AMD EPYC, Intel Xeon).", "r²SCAN response to a field in VASP, 4 runs (99 atoms): 1,176 to 2,073 s each on 16 vCPUs (AMD EPYC, Intel Xeon).", "r²SCAN response to a field in VASP (again, by damped steps, as the Born charges had missed their sum rule), 3 runs (99 atoms): 1,811 to 2,762 s each on 16 vCPUs (AMD EPYC).", "r²SCAN+rVV10 force constants in VASP, 4 runs (99 atoms): 562 to 1,006 s each on 16 vCPUs (AMD EPYC).", "r²SCAN+rVV10 elastic constants in VASP, 6 runs (99 atoms): 1,073 to 1,368 s each on 16 vCPUs (AMD EPYC, Intel Xeon).", "HSE06 levels in VASP, 4 runs (99 atoms): 119 to 188 s each on 16 vCPUs (AMD EPYC).", "r²SCAN optical spectrum in VASP, 4 runs (99 atoms): 424 to 794 s each on 16 vCPUs (AMD EPYC, Intel Xeon)."]}